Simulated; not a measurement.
{"material": "amorphous Dy₀.₇Hf₀.₃O₁.₆₅ on GaN", "family": "amorphous insulators on GaN and silicon carbide", "design": {"channel": "GaN", "host": "Dy", "guest": "Hf", "share": 0.3, "nitrogen": 0}, "what": "one periodic stack of amorphous Dy₀.₇Hf₀.₃O₁.₆₅ and GaN(0001), with two interfaces", "formula": "Dy28Ga120Hf12H18N120O75", "method": "Quenched from the melt with the learned potential PET-MAD, and partly relaxed in r²SCAN (our DFT code) with the channel's inner planes held. The barriers use this stack's line-up, HSE06 edges for the channel, and dielectric-dependent PBE0 edges for the vibrating glass. The channel is two mirrored halves, whose backs are capped with hydrogen and face each other across a gap.", "check_against_measurements": {"summary": "Barriers for holes were compared with 18 photoemission values from three groups, mostly of simple oxides on GaN. A change of insulator within one group's values was 0.63 eV off, against 1.03 eV for predicting no change, but among the metal oxides alone it was hardly better than predicting no change. Barriers for electrons failed the same check (1.6 eV off, no better than no change), and oxynitrides, the interface's own dipole and the other properties are unchecked.", "properties": {"barrier for holes": {"bar": "missed, with an error in a change of 0.63 eV, where 0.5 was allowed and predicting no change gives 1.03", "least_change_taken_as_resolved": "0.65 eV"}}, "failed": {"barrier for electrons": "an error in a change of 1.63 eV, against a bar of 0.50 and 1.60 for predicting no change"}}, "known_limit": "Against 12 measured cases on GaN and SiC, ten of this method's conduction edges were within about 0.8 eV, as often high as low. MgO's was about 3 eV too low, and that of an oxide of Al and Ti 1.5 eV too high. So a change in the barrier for electrons between insulators was no better than predicting none. Where our DFT code holds a lanthanide's 4f shell in the core, it uses pslibrary's PAW files with an added f projector. That projector was set by agreement with VASP, so a repeat in VASP isn't wholly independent.", "caveats": ["The learned potential treated Dy as Y. DFT has Dy with its 4f shell in the core, so the edges leave out any 4f levels.", "By our own rule, a cell is partly crystallised if its cations' strongest Bragg peak is over half a perfect crystal's. Glassy ones have 0.15 to 0.4 of it, and some lie between.", "The hybrid's gaps of these glasses can miss those of real films by about 2 eV either way. Silica's is 9.9 eV against a measured 8.9 (Afanas'ev and Stesmans, 2000), and MgO's barriers on GaN are 2.3 eV for holes and 0.1 for electrons, against a measured 1.2 and 2.8 (Supardan and colleagues, 2019)."], "quench_ps": 13.8, "partly_crystallised": false, "strongest_bragg_peak_of_the_cations": 0.277, "barriers_ev": {"electrons": 2.128, "holes": 0.588}, "r2scan_gap_at_one_k_point_ev": 1.436, "largest_force_left_ev_angstrom": 0.073, "structure_from_learned_potential": {"lattice_angstrom": [[9.567, 5.524, 0.0], [-9.567, 5.524, 0.0], [0.0, 0.0, 48.271]], "sites_fractional": [["Ga", 0.9997, 0.4965, 0.5805], ["Ga", 0.1636, 0.8336, 0.5805], ["Ga", 0.9942, 0.0011, 0.5809], ["Ga", 0.1659, 0.3346, 0.5822], ["Ga", 0.3306, 0.6668, 0.5816], ["Ga", 0.3279, 0.1676, 0.5817], ["Ga", 0.4943, 0.5016, 0.5814], ["Ga", 0.6632, 0.8351, 0.5797], ["Ga", 0.4976, 0.0, 0.581], ["Ga", 0.6694, 0.3395, 0.5849], ["Ga", 0.8333, 0.6706, 0.5824], ["Ga", 0.8254, 0.162, 0.5804], ["N", 0.1641, 0.6665, 0.568], ["N", 0.3312, 0.0022, 0.5681], ["N", 0.1641, 0.1686, 0.5681], ["N", 0.329, 0.5007, 0.5675], ["N", 0.4952, 0.833, 0.5675], ["N", 0.4991, 0.3348, 0.5699], ["N", 0.6649, 0.6665, 0.5684], ["N", 0.8294, 0.9993, 0.5668], ["N", 0.6624, 0.1708, 0.5685], ["N", 0.8329, 0.5023, 0.5691], ["N", 0.9974, 0.8344, 0.5679], ["N", 0.9967, 0.3284, 0.568], ["Ga", 0.1664, 0.6666, 0.5275], ["Ga", 0.3333, 0.0006, 0.5276], ["Ga", 0.1667, 0.1673, 0.5277], ["Ga", 0.3325, 0.5, 0.5275], ["Ga", 0.499, 0.833, 0.5273], ["Ga", 0.5005, 0.3337, 0.5285], ["Ga", 0.6669, 0.6666, 0.5278], ["Ga", 0.8332, 0.0001, 0.5269], ["Ga", 0.6659, 0.1679, 0.5279], ["Ga", 0.8327, 0.5, 0.5282], ["Ga", 0.9995, 0.8333, 0.5276], ["Ga", 0.9999, 0.3322, 0.5276], ["N", 0.0, 0.5, 0.5142], ["N", 0.1667, 0.8333, 0.5142], ["N", 0.0, 0.0, 0.5142], ["N", 0.1667, 0.3333, 0.5142], ["N", 0.3333, 0.6667, 0.5142], ["N", 0.3333, 0.1667, 0.5142], ["N", 0.5, 0.5, 0.5142], ["N", 0.6667, 0.8333, 0.5142], ["N", 0.5, 0.0, 0.5142], ["N", 0.6667, 0.3333, 0.5142], ["N", 0.8333, 0.6667, 0.5142], ["N", 0.8333, 0.1667, 0.5142], ["Ga", 0.0, 0.5, 0.4736], ["Ga", 0.1667, 0.8333, 0.4736], ["Ga", 0.0, 0.0, 0.4736], ["Ga", 0.1667, 0.3333, 0.4736], ["Ga", 0.3333, 0.6667, 0.4736], ["Ga", 0.3333, 0.1667, 0.4736], ["Ga", 0.5, 0.5, 0.4736], ["Ga", 0.6667, 0.8333, 0.4736], ["Ga", 0.5, 0.0, 0.4736], ["Ga", 0.6667, 0.3333, 0.4736], ["Ga", 0.8333, 0.6667, 0.4736], ["Ga", 0.8333, 0.1667, 0.4736], ["N", 0.1667, 0.6667, 0.4604], ["N", 0.3333, 1.0, 0.4604], ["N", 0.1667, 0.1667, 0.4604], ["N", 0.3333, 0.5, 0.4604], ["N", 0.5, 0.8333, 0.4604], ["N", 0.5, 0.3333, 0.4604], ["N", 0.6667, 0.6667, 0.4604], ["N", 0.8333, 1.0, 0.4604], ["N", 0.6667, 0.1667, 0.4604], ["N", 0.8333, 0.5, 0.4604], ["N", 0.0, 0.8333, 0.4604], ["N", 1.0, 0.3333, 0.4604], ["Ga", 0.1667, 0.6667, 0.4198], ["Ga", 0.3333, 1.0, 0.4198], ["Ga", 0.1667, 0.1667, 0.4198], ["Ga", 0.3333, 0.5, 0.4198], ["Ga", 0.5, 0.8333, 0.4198], ["Ga", 0.5, 0.3333, 0.4198], ["Ga", 0.6667, 0.6667, 0.4198], ["Ga", 0.8333, 1.0, 0.4198], ["Ga", 0.6667, 0.1667, 0.4198], ["Ga", 0.8333, 0.5, 0.4198], ["Ga", 0.0, 0.8333, 0.4198], ["Ga", 1.0, 0.3333, 0.4198], ["N", 0.0, 0.5, 0.4066], ["N", 0.1667, 0.8333, 0.4066], ["N", 0.0, 0.0, 0.4066], ["N", 0.1667, 0.3333, 0.4066], ["N", 0.3333, 0.6667, 0.4066], ["N", 0.3333, 0.1667, 0.4066], ["N", 0.5, 0.5, 0.4066], ["N", 0.6667, 0.8333, 0.4066], ["N", 0.5, 0.0, 0.4066], ["N", 0.6667, 0.3333, 0.4066], ["N", 0.8333, 0.6667, 0.4066], ["N", 0.8333, 0.1667, 0.4066], ["Ga", 0.0, 0.5, 0.366], ["Ga", 0.1667, 0.8333, 0.366], ["Ga", 0.0, 0.0, 0.366], ["Ga", 0.1667, 0.3333, 0.366], ["Ga", 0.3333, 0.6667, 0.366], ["Ga", 0.3333, 0.1667, 0.366], ["Ga", 0.5, 0.5, 0.366], ["Ga", 0.6667, 0.8333, 0.366], ["Ga", 0.5, 0.0, 0.366], ["Ga", 0.6667, 0.3333, 0.366], ["Ga", 0.8333, 0.6667, 0.366], ["Ga", 0.8333, 0.1667, 0.366], ["N", 0.1667, 0.6667, 0.3528], ["N", 0.3333, 1.0, 0.3528], ["N", 0.1667, 0.1667, 0.3528], ["N", 0.3333, 0.5, 0.3528], ["N", 0.5, 0.8333, 0.3528], ["N", 0.5, 0.3333, 0.3528], ["N", 0.6667, 0.6667, 0.3528], ["N", 0.8333, 1.0, 0.3528], ["N", 0.6667, 0.1667, 0.3528], ["N", 0.8333, 0.5, 0.3528], ["N", 0.0, 0.8333, 0.3528], ["N", 1.0, 0.3333, 0.3528], ["H", 0.3333, 1.0, 0.3316], ["H", 0.1667, 0.1667, 0.3316], ["H", 0.3333, 0.5, 0.3316], ["H", 0.5, 0.8333, 0.3316], ["H", 0.6667, 0.6667, 0.3316], ["H", 0.6667, 0.1667, 0.3316], ["H", 0.8333, 0.5, 0.3316], ["H", 0.0, 0.8333, 0.3316], ["H", 1.0, 0.3333, 0.3316], ["Ga", 0.0027, 0.5053, 0.007], ["Ga", 0.1688, 0.8364, 0.0003], ["Ga", 0.0044, 0.0012, 0.9998], ["Ga", 0.1725, 0.3366, 0.0074], ["Ga", 0.3375, 0.6715, 0.9978], ["Ga", 0.3413, 0.1695, 0.9992], ["Ga", 0.5059, 0.5021, 0.9988], ["Ga", 0.6691, 0.8345, 0.0068], ["Ga", 0.5084, 0.0073, 0.9979], ["Ga", 0.6703, 0.3382, 0.9992], ["Ga", 0.8406, 0.6762, 0.0004], ["Ga", 0.8361, 0.1697, 0.9976], ["N", 0.1722, 0.6694, 0.0137], ["N", 0.3387, 0.0015, 0.013], ["N", 0.1712, 0.1691, 0.0134], ["N", 0.3382, 0.5054, 0.0128], ["N", 0.5023, 0.8364, 0.0132], ["N", 0.5048, 0.3376, 0.0135], ["N", 0.6702, 0.6686, 0.0145], ["N", 0.8372, 0.0045, 0.0128], ["N", 0.6741, 0.1727, 0.0129], ["N", 0.837, 0.5064, 0.014], ["N", 0.0058, 0.8393, 0.0148], ["N", 0.0034, 0.3361, 0.0133], ["Ga", 0.1691, 0.6691, 0.0544], ["Ga", 0.3348, 0.0006, 0.0532], ["Ga", 0.1679, 0.1646, 0.0544], ["Ga", 0.3366, 0.5032, 0.0541], ["Ga", 0.4987, 0.8344, 0.054], ["Ga", 0.5006, 0.3338, 0.0535], ["Ga", 0.6671, 0.6656, 0.0547], ["Ga", 0.8354, 0.0021, 0.0541], ["Ga", 0.6669, 0.1671, 0.0531], ["Ga", 0.8314, 0.5003, 0.0546], ["Ga", 0.0009, 0.8337, 0.0542], ["Ga", 0.9986, 0.3321, 0.0551], ["N", 0.0, 0.5, 0.0671], ["N", 0.1667, 0.8333, 0.0671], ["N", 0.0, 0.0, 0.0671], ["N", 0.1667, 0.3333, 0.0671], ["N", 0.3333, 0.6667, 0.0671], ["N", 0.3333, 0.1667, 0.0671], ["N", 0.5, 0.5, 0.0671], ["N", 0.6667, 0.8333, 0.0671], ["N", 0.5, 0.0, 0.0671], ["N", 0.6667, 0.3333, 0.0671], ["N", 0.8333, 0.6667, 0.0671], ["N", 0.8333, 0.1667, 0.0671], ["Ga", 0.0, 0.5, 0.1076], ["Ga", 0.1667, 0.8333, 0.1076], ["Ga", 0.0, 0.0, 0.1076], ["Ga", 0.1667, 0.3333, 0.1076], ["Ga", 0.3333, 0.6667, 0.1076], ["Ga", 0.3333, 0.1667, 0.1076], ["Ga", 0.5, 0.5, 0.1076], ["Ga", 0.6667, 0.8333, 0.1076], ["Ga", 0.5, 0.0, 0.1076], ["Ga", 0.6667, 0.3333, 0.1076], ["Ga", 0.8333, 0.6667, 0.1076], ["Ga", 0.8333, 0.1667, 0.1076], ["N", 0.1667, 0.6667, 0.1209], ["N", 0.3333, 1.0, 0.1209], ["N", 0.1667, 0.1667, 0.1209], ["N", 0.3333, 0.5, 0.1209], ["N", 0.5, 0.8333, 0.1209], ["N", 0.5, 0.3333, 0.1209], ["N", 0.6667, 0.6667, 0.1209], ["N", 0.8333, 1.0, 0.1209], ["N", 0.6667, 0.1667, 0.1209], ["N", 0.8333, 0.5, 0.1209], ["N", 0.0, 0.8333, 0.1209], ["N", 1.0, 0.3333, 0.1209], ["Ga", 0.1667, 0.6667, 0.1614], ["Ga", 0.3333, 1.0, 0.1614], ["Ga", 0.1667, 0.1667, 0.1614], ["Ga", 0.3333, 0.5, 0.1614], ["Ga", 0.5, 0.8333, 0.1614], ["Ga", 0.5, 0.3333, 0.1614], ["Ga", 0.6667, 0.6667, 0.1614], ["Ga", 0.8333, 1.0, 0.1614], ["Ga", 0.6667, 0.1667, 0.1614], ["Ga", 0.8333, 0.5, 0.1614], ["Ga", 0.0, 0.8333, 0.1614], ["Ga", 1.0, 0.3333, 0.1614], ["N", 0.0, 0.5, 0.1747], ["N", 0.1667, 0.8333, 0.1747], ["N", 0.0, 0.0, 0.1747], ["N", 0.1667, 0.3333, 0.1747], ["N", 0.3333, 0.6667, 0.1747], ["N", 0.3333, 0.1667, 0.1747], ["N", 0.5, 0.5, 0.1747], ["N", 0.6667, 0.8333, 0.1747], ["N", 0.5, 0.0, 0.1747], ["N", 0.6667, 0.3333, 0.1747], ["N", 0.8333, 0.6667, 0.1747], ["N", 0.8333, 0.1667, 0.1747], ["Ga", 0.0, 0.5, 0.2152], ["Ga", 0.1667, 0.8333, 0.2152], ["Ga", 0.0, 0.0, 0.2152], ["Ga", 0.1667, 0.3333, 0.2152], ["Ga", 0.3333, 0.6667, 0.2152], ["Ga", 0.3333, 0.1667, 0.2152], ["Ga", 0.5, 0.5, 0.2152], ["Ga", 0.6667, 0.8333, 0.2152], ["Ga", 0.5, 0.0, 0.2152], ["Ga", 0.6667, 0.3333, 0.2152], ["Ga", 0.8333, 0.6667, 0.2152], ["Ga", 0.8333, 0.1667, 0.2152], ["N", 0.1667, 0.6667, 0.2285], ["N", 0.3333, 1.0, 0.2285], ["N", 0.1667, 0.1667, 0.2285], ["N", 0.3333, 0.5, 0.2285], ["N", 0.5, 0.8333, 0.2285], ["N", 0.5, 0.3333, 0.2285], ["N", 0.6667, 0.6667, 0.2285], ["N", 0.8333, 1.0, 0.2285], ["N", 0.6667, 0.1667, 0.2285], ["N", 0.8333, 0.5, 0.2285], ["N", 0.0, 0.8333, 0.2285], ["N", 1.0, 0.3333, 0.2285], ["H", 0.3333, 1.0, 0.2496], ["H", 0.1667, 0.1667, 0.2496], ["H", 0.3333, 0.5, 0.2496], ["H", 0.5, 0.8333, 0.2496], ["H", 0.6667, 0.6667, 0.2496], ["H", 0.6667, 0.1667, 0.2496], ["H", 0.8333, 0.5, 0.2496], ["H", 0.0, 0.8333, 0.2496], ["H", 1.0, 0.3333, 0.2496], ["O", 0.0123, 0.0051, 0.9625], ["Hf", 0.6746, 0.9817, 0.6464], ["Hf", 0.1419, 0.9956, 0.64], ["O", 0.0166, 0.5328, 0.7474], ["O", 0.7125, 0.2172, 0.8533], ["Dy", 0.3755, 0.1305, 0.7951], ["O", 0.6798, 0.836, 0.6718], ["O", 0.4936, 0.9234, 0.667], ["O", 0.1042, 0.6933, 0.6653], ["O", 0.9035, 0.6792, 0.9137], ["Hf", 0.3008, 0.8075, 0.6465], ["O", 0.5692, 0.0278, 0.715], ["Dy", 0.1257, 0.5664, 0.6953], ["O", 0.9184, 0.4136, 0.6766], ["O", 0.3306, 0.1669, 0.8754], ["O", 0.9911, 0.7862, 0.862], ["O", 0.0399, 0.4942, 0.8689], ["O", 0.3228, 0.6563, 0.6719], ["Hf", 0.3522, 0.1749, 0.9223], ["O", 0.2981, 0.9829, 0.6638], ["O", 0.8133, 0.1338, 0.6737], ["O", 0.8312, 0.1577, 0.901], ["O", 0.1579, 0.3812, 0.6751], ["O", 0.7635, 0.4411, 0.7919], ["O", 0.4042, 0.0559, 0.7551], ["Dy", 0.5108, 0.7957, 0.7015], ["O", 0.1582, 0.73, 0.8942], ["Dy", 0.9, 0.5466, 0.6441], ["O", 0.3444, 0.6884, 0.9608], ["Hf", 0.323, 0.5057, 0.6454], ["Dy", 0.286, 0.4433, 0.819], ["Hf", 0.9784, 0.3531, 0.7664], ["Dy", 0.3696, 0.0155, 0.7095], ["O", 0.448, 0.4434, 0.8508], ["O", 0.6564, 0.8382, 0.6177], ["O", 0.5134, 0.1241, 0.91], ["O", 0.3207, 0.6639, 0.6203], ["O", 0.2019, 0.2353, 0.9169], ["Dy", 0.7946, 0.7889, 0.8793], ["O", 0.1747, 0.3506, 0.6208], ["O", 0.4434, 0.7903, 0.9075], ["O", 0.8317, 0.6731, 0.6215], ["Hf", 0.2757, 0.6634, 0.8771], ["O", 0.2916, 0.2719, 0.7915], ["Dy", 0.9714, 0.2917, 0.6434], ["Hf", 0.5717, 0.6782, 0.7633], ["O", 0.0616, 0.2748, 0.7401], ["O", 0.8504, 0.7045, 0.9638], ["O", 0.5237, 0.5292, 0.9624], ["O", 0.7787, 0.234, 0.7523], ["Hf", 0.9356, 0.5965, 0.8797], ["O", 0.2997, 0.2536, 0.7173], ["O", 0.8026, 0.1379, 0.6183], ["Dy", 0.259, 0.6763, 0.7581], ["Hf", 0.0135, 0.8495, 0.9376], ["Dy", 0.6973, 0.5318, 0.9336], ["O", 0.2942, 0.51, 0.8963], ["O", 0.6502, 0.6826, 0.9121], ["Hf", 0.7143, 0.2612, 0.8123], ["O", 0.2778, 0.9441, 0.8204], ["O", 0.7495, 0.5473, 0.8579], ["O", 0.3127, 0.1568, 0.6211], ["Dy", 0.6608, 0.6796, 0.6421], ["O", 0.5504, 0.2933, 0.8238], ["O", 0.4931, 0.9905, 0.6196], ["O", 0.3567, 0.1779, 0.9625], ["O", 0.1671, 0.8406, 0.619], ["O", 0.1439, 0.2934, 0.8539], ["O", 0.3014, 0.6424, 0.8369], ["O", 0.1832, 0.4694, 0.7811], ["O", 0.2109, 0.9669, 0.918], ["Dy", 0.7149, 0.2255, 0.9333], ["O", 0.6471, 0.851, 0.7404], ["Dy", 0.5959, 0.012, 0.7577], ["O", 0.9942, 0.4705, 0.6184], ["O", 0.1526, 0.8176, 0.963], ["Dy", 0.9397, 0.2792, 0.8593], ["Dy", 0.422, 0.8621, 0.8208], ["O", 0.5733, 0.0732, 0.8011], ["Dy", 0.6396, 0.5262, 0.8168], ["O", 0.691, 0.8894, 0.8592], ["Dy", 0.4498, 0.6145, 0.9292], ["Dy", 0.3423, 0.8704, 0.9359], ["Dy", 0.6082, 0.9872, 0.8825], ["Dy", 0.5188, 0.4036, 0.703], ["O", 0.7457, 0.6827, 0.7785], ["O", 0.4868, 0.5285, 0.6722], ["O", 0.3799, 0.5991, 0.7374], ["Dy", 0.2147, 0.9345, 0.8664], ["O", 0.3952, 0.8904, 0.8645], ["O", 0.2835, 0.7816, 0.7187], ["O", 0.5291, 0.0163, 0.9608], ["O", 0.9142, 0.2944, 0.8088], ["O", 0.5324, 0.222, 0.6861], ["Hf", 0.3022, 0.3406, 0.8794], ["Dy", 0.7379, 0.2507, 0.7031], ["Dy", 0.9817, 0.1305, 0.9286], ["O", 0.7011, 0.3677, 0.9625], ["O", 0.487, 0.379, 0.9086], ["Dy", 0.0969, 0.1935, 0.6994], ["O", 0.4779, 0.5213, 0.6191], ["O", 0.4545, 0.7986, 0.7797], ["Dy", 0.5842, 0.3204, 0.8719], ["O", 0.6761, 0.3509, 0.624], ["O", 0.4848, 0.5751, 0.7989], ["O", 0.937, 0.9394, 0.91], ["O", 0.0788, 0.0287, 0.6757], ["O", 0.7696, 0.4092, 0.9033], ["Dy", 0.7908, 0.5434, 0.7532], ["O", 0.9957, 0.0031, 0.6185], ["Dy", 0.493, 0.1651, 0.642], ["O", 0.5487, 0.4955, 0.7454], ["O", 0.8679, 0.1916, 0.9607], ["O", 0.7334, 0.45, 0.7133], ["Dy", 0.2951, 0.3738, 0.7536]]}, "structure_after_r2scan": {"lattice_angstrom": [[9.567, 5.524, 0.0], [-9.567, 5.524, 0.0], [0.0, 0.0, 48.271]], "sites_fractional": [["Ga", 0.9977, 0.4927, 0.5808], ["Ga", 0.1629, 0.8302, 0.5805], ["Ga", 0.9943, 0.9977, 0.5803], ["Ga", 0.1647, 0.3317, 0.5817], ["Ga", 0.33, 0.6638, 0.5815], ["Ga", 0.3276, 0.1645, 0.5817], ["Ga", 0.4934, 0.4993, 0.5807], ["Ga", 0.6635, 0.8316, 0.5793], ["Ga", 0.4978, 0.9971, 0.5807], ["Ga", 0.6675, 0.3351, 0.5846], ["Ga", 0.8328, 0.6666, 0.5822], ["Ga", 0.8251, 0.1585, 0.5802], ["N", 0.1628, 0.6629, 0.5681], ["N", 0.3307, 0.9991, 0.5681], ["N", 0.1644, 0.1661, 0.5679], ["N", 0.3277, 0.4982, 0.5672], ["N", 0.4951, 0.83, 0.5674], ["N", 0.498, 0.332, 0.5697], ["N", 0.6649, 0.6634, 0.568], ["N", 0.8293, 0.9962, 0.5665], ["N", 0.6625, 0.168, 0.5682], ["N", 0.8318, 0.4987, 0.5689], ["N", 0.997, 0.8307, 0.5677], ["N", 0.9957, 0.3257, 0.5678], ["Ga", 0.1663, 0.6661, 0.5277], ["Ga", 0.3332, 0.0002, 0.5277], ["Ga", 0.1667, 0.1671, 0.5277], ["Ga", 0.3323, 0.4998, 0.5274], ["Ga", 0.499, 0.8328, 0.5273], ["Ga", 0.5003, 0.333, 0.5285], ["Ga", 0.667, 0.6661, 0.5277], ["Ga", 0.8332, 0.9998, 0.5269], ["Ga", 0.6661, 0.1676, 0.5279], ["Ga", 0.8326, 0.4996, 0.5283], ["Ga", 0.9993, 0.8326, 0.5276], ["Ga", 0.9998, 0.3322, 0.5276], ["N", 0.0, 0.5, 0.5142], ["N", 0.1667, 0.8333, 0.5142], ["N", 0.0, 0.0, 0.5142], ["N", 0.1667, 0.3333, 0.5142], ["N", 0.3333, 0.6667, 0.5142], ["N", 0.3333, 0.1667, 0.5142], ["N", 0.5, 0.5, 0.5142], ["N", 0.6667, 0.8333, 0.5142], ["N", 0.5, 0.0, 0.5142], ["N", 0.6667, 0.3333, 0.5142], ["N", 0.8333, 0.6667, 0.5142], ["N", 0.8333, 0.1667, 0.5142], ["Ga", 0.0, 0.5, 0.4736], ["Ga", 0.1667, 0.8333, 0.4736], ["Ga", 0.0, 0.0, 0.4736], ["Ga", 0.1667, 0.3333, 0.4736], ["Ga", 0.3333, 0.6667, 0.4736], ["Ga", 0.3333, 0.1667, 0.4736], ["Ga", 0.5, 0.5, 0.4736], ["Ga", 0.6667, 0.8333, 0.4736], ["Ga", 0.5, 0.0, 0.4736], ["Ga", 0.6667, 0.3333, 0.4736], ["Ga", 0.8333, 0.6667, 0.4736], ["Ga", 0.8333, 0.1667, 0.4736], ["N", 0.1667, 0.6667, 0.4604], ["N", 0.3333, 1.0, 0.4604], ["N", 0.1667, 0.1667, 0.4604], ["N", 0.3333, 0.5, 0.4604], ["N", 0.5, 0.8333, 0.4604], ["N", 0.5, 0.3333, 0.4604], ["N", 0.6667, 0.6667, 0.4604], ["N", 0.8333, 1.0, 0.4604], ["N", 0.6667, 0.1667, 0.4604], ["N", 0.8333, 0.5, 0.4604], ["N", 0.0, 0.8333, 0.4604], ["N", 1.0, 0.3333, 0.4604], ["Ga", 0.1667, 0.6667, 0.4198], ["Ga", 0.3333, 1.0, 0.4198], ["Ga", 0.1667, 0.1667, 0.4198], ["Ga", 0.3333, 0.5, 0.4198], ["Ga", 0.5, 0.8333, 0.4198], ["Ga", 0.5, 0.3333, 0.4198], ["Ga", 0.6667, 0.6667, 0.4198], ["Ga", 0.8333, 1.0, 0.4198], ["Ga", 0.6667, 0.1667, 0.4198], ["Ga", 0.8333, 0.5, 0.4198], ["Ga", 0.0, 0.8333, 0.4198], ["Ga", 1.0, 0.3333, 0.4198], ["N", 0.0, 0.5, 0.4066], ["N", 0.1667, 0.8333, 0.4066], ["N", 0.0, 0.0, 0.4066], ["N", 0.1667, 0.3333, 0.4066], ["N", 0.3333, 0.6667, 0.4066], ["N", 0.3333, 0.1667, 0.4066], ["N", 0.5, 0.5, 0.4066], ["N", 0.6667, 0.8333, 0.4066], ["N", 0.5, 0.0, 0.4066], ["N", 0.6667, 0.3333, 0.4066], ["N", 0.8333, 0.6667, 0.4066], ["N", 0.8333, 0.1667, 0.4066], ["Ga", 0.0, 0.5, 0.366], ["Ga", 0.1667, 0.8333, 0.366], ["Ga", 0.0, 0.0, 0.366], ["Ga", 0.1667, 0.3333, 0.366], ["Ga", 0.3333, 0.6667, 0.366], ["Ga", 0.3333, 0.1667, 0.366], ["Ga", 0.5, 0.5, 0.366], ["Ga", 0.6667, 0.8333, 0.366], ["Ga", 0.5, 0.0, 0.366], ["Ga", 0.6667, 0.3333, 0.366], ["Ga", 0.8333, 0.6667, 0.366], ["Ga", 0.8333, 0.1667, 0.366], ["N", 0.1667, 0.6667, 0.3528], ["N", 0.3333, 1.0, 0.3528], ["N", 0.1667, 0.1667, 0.3528], ["N", 0.3333, 0.5, 0.3528], ["N", 0.5, 0.8333, 0.3528], ["N", 0.5, 0.3333, 0.3528], ["N", 0.6667, 0.6667, 0.3528], ["N", 0.8333, 1.0, 0.3528], ["N", 0.6667, 0.1667, 0.3528], ["N", 0.8333, 0.5, 0.3528], ["N", 0.0, 0.8333, 0.3528], ["N", 1.0, 0.3333, 0.3528], ["H", 0.3333, 1.0, 0.3316], ["H", 0.1667, 0.1667, 0.3316], ["H", 0.3333, 0.5, 0.3316], ["H", 0.5, 0.8333, 0.3316], ["H", 0.6667, 0.6667, 0.3316], ["H", 0.6667, 0.1667, 0.3316], ["H", 0.8333, 0.5, 0.3316], ["H", 0.0, 0.8333, 0.3316], ["H", 1.0, 0.3333, 0.3316], ["Ga", 0.0022, 0.5049, 0.0063], ["Ga", 0.1674, 0.8351, 0.9994], ["Ga", 0.0029, 0.9998, 0.9991], ["Ga", 0.1717, 0.3358, 0.0066], ["Ga", 0.3368, 0.671, 0.9973], ["Ga", 0.3404, 0.1678, 0.9987], ["Ga", 0.5047, 0.5012, 0.9983], ["Ga", 0.6686, 0.8339, 0.0062], ["Ga", 0.5075, 0.0061, 0.9976], ["Ga", 0.6692, 0.3373, 0.9987], ["Ga", 0.8391, 0.6746, 0.9996], ["Ga", 0.8344, 0.1687, 0.9972], ["N", 0.1715, 0.669, 0.0135], ["N", 0.3376, 0.9998, 0.0128], ["N", 0.1702, 0.1679, 0.0129], ["N", 0.3375, 0.5048, 0.0127], ["N", 0.502, 0.8357, 0.0131], ["N", 0.5032, 0.3361, 0.0132], ["N", 0.6694, 0.6678, 0.0141], ["N", 0.8367, 0.0039, 0.0127], ["N", 0.6727, 0.1718, 0.0127], ["N", 0.8362, 0.5054, 0.0137], ["N", 0.0046, 0.8381, 0.0143], ["N", 0.0024, 0.3355, 0.0131], ["Ga", 0.1691, 0.6691, 0.0541], ["Ga", 0.3344, 0.0001, 0.0529], ["Ga", 0.1677, 0.1646, 0.054], ["Ga", 0.3364, 0.5031, 0.0538], ["Ga", 0.4989, 0.8345, 0.0538], ["Ga", 0.5003, 0.3334, 0.0531], ["Ga", 0.667, 0.6654, 0.0543], ["Ga", 0.8352, 0.0019, 0.0538], ["Ga", 0.6667, 0.1671, 0.0528], ["Ga", 0.8314, 0.5004, 0.0542], ["Ga", 0.0007, 0.8337, 0.0537], ["Ga", 0.9985, 0.3321, 0.0548], ["N", 0.0, 0.5, 0.0671], ["N", 0.1667, 0.8333, 0.0671], ["N", 0.0, 0.0, 0.0671], ["N", 0.1667, 0.3333, 0.0671], ["N", 0.3333, 0.6667, 0.0671], ["N", 0.3333, 0.1667, 0.0671], ["N", 0.5, 0.5, 0.0671], ["N", 0.6667, 0.8333, 0.0671], ["N", 0.5, 0.0, 0.0671], ["N", 0.6667, 0.3333, 0.0671], ["N", 0.8333, 0.6667, 0.0671], ["N", 0.8333, 0.1667, 0.0671], ["Ga", 0.0, 0.5, 0.1076], ["Ga", 0.1667, 0.8333, 0.1076], ["Ga", 0.0, 0.0, 0.1076], ["Ga", 0.1667, 0.3333, 0.1076], ["Ga", 0.3333, 0.6667, 0.1076], ["Ga", 0.3333, 0.1667, 0.1076], ["Ga", 0.5, 0.5, 0.1076], ["Ga", 0.6667, 0.8333, 0.1076], ["Ga", 0.5, 0.0, 0.1076], ["Ga", 0.6667, 0.3333, 0.1076], ["Ga", 0.8333, 0.6667, 0.1076], ["Ga", 0.8333, 0.1667, 0.1076], ["N", 0.1667, 0.6667, 0.1209], ["N", 0.3333, 1.0, 0.1209], ["N", 0.1667, 0.1667, 0.1209], ["N", 0.3333, 0.5, 0.1209], ["N", 0.5, 0.8333, 0.1209], ["N", 0.5, 0.3333, 0.1209], ["N", 0.6667, 0.6667, 0.1209], ["N", 0.8333, 1.0, 0.1209], ["N", 0.6667, 0.1667, 0.1209], ["N", 0.8333, 0.5, 0.1209], ["N", 0.0, 0.8333, 0.1209], ["N", 1.0, 0.3333, 0.1209], ["Ga", 0.1667, 0.6667, 0.1614], ["Ga", 0.3333, 1.0, 0.1614], ["Ga", 0.1667, 0.1667, 0.1614], ["Ga", 0.3333, 0.5, 0.1614], ["Ga", 0.5, 0.8333, 0.1614], ["Ga", 0.5, 0.3333, 0.1614], ["Ga", 0.6667, 0.6667, 0.1614], ["Ga", 0.8333, 1.0, 0.1614], ["Ga", 0.6667, 0.1667, 0.1614], ["Ga", 0.8333, 0.5, 0.1614], ["Ga", 0.0, 0.8333, 0.1614], ["Ga", 1.0, 0.3333, 0.1614], ["N", 0.0, 0.5, 0.1747], ["N", 0.1667, 0.8333, 0.1747], ["N", 0.0, 0.0, 0.1747], ["N", 0.1667, 0.3333, 0.1747], ["N", 0.3333, 0.6667, 0.1747], ["N", 0.3333, 0.1667, 0.1747], ["N", 0.5, 0.5, 0.1747], ["N", 0.6667, 0.8333, 0.1747], ["N", 0.5, 0.0, 0.1747], ["N", 0.6667, 0.3333, 0.1747], ["N", 0.8333, 0.6667, 0.1747], ["N", 0.8333, 0.1667, 0.1747], ["Ga", 0.0, 0.5, 0.2152], ["Ga", 0.1667, 0.8333, 0.2152], ["Ga", 0.0, 0.0, 0.2152], ["Ga", 0.1667, 0.3333, 0.2152], ["Ga", 0.3333, 0.6667, 0.2152], ["Ga", 0.3333, 0.1667, 0.2152], ["Ga", 0.5, 0.5, 0.2152], ["Ga", 0.6667, 0.8333, 0.2152], ["Ga", 0.5, 0.0, 0.2152], ["Ga", 0.6667, 0.3333, 0.2152], ["Ga", 0.8333, 0.6667, 0.2152], ["Ga", 0.8333, 0.1667, 0.2152], ["N", 0.1667, 0.6667, 0.2285], ["N", 0.3333, 1.0, 0.2285], ["N", 0.1667, 0.1667, 0.2285], ["N", 0.3333, 0.5, 0.2285], ["N", 0.5, 0.8333, 0.2285], ["N", 0.5, 0.3333, 0.2285], ["N", 0.6667, 0.6667, 0.2285], ["N", 0.8333, 1.0, 0.2285], ["N", 0.6667, 0.1667, 0.2285], ["N", 0.8333, 0.5, 0.2285], ["N", 0.0, 0.8333, 0.2285], ["N", 1.0, 0.3333, 0.2285], ["H", 0.3333, 1.0, 0.2496], ["H", 0.1667, 0.1667, 0.2496], ["H", 0.3333, 0.5, 0.2496], ["H", 0.5, 0.8333, 0.2496], ["H", 0.6667, 0.6667, 0.2496], ["H", 0.6667, 0.1667, 0.2496], ["H", 0.8333, 0.5, 0.2496], ["H", 0.0, 0.8333, 0.2496], ["H", 1.0, 0.3333, 0.2496], ["O", 0.005, 0.9983, 0.9617], ["Hf", 0.6653, 0.9699, 0.6456], ["Hf", 0.1413, 0.9901, 0.6402], ["O", 0.0077, 0.5225, 0.7471], ["O", 0.6965, 0.2003, 0.8539], ["Dy", 0.363, 0.1161, 0.795], ["O", 0.6669, 0.8224, 0.6711], ["O", 0.4845, 0.912, 0.6664], ["O", 0.0955, 0.677, 0.6653], ["O", 0.893, 0.6741, 0.9125], ["Hf", 0.2907, 0.7935, 0.6473], ["O", 0.5597, 0.0132, 0.7149], ["Dy", 0.1199, 0.5515, 0.6959], ["O", 0.9139, 0.3998, 0.6767], ["O", 0.3202, 0.1577, 0.8753], ["O", 0.9804, 0.7761, 0.8608], ["O", 0.0265, 0.4844, 0.8668], ["O", 0.3165, 0.6431, 0.6719], ["Hf", 0.342, 0.1661, 0.9217], ["O", 0.2915, 0.9713, 0.6639], ["O", 0.7956, 0.1232, 0.6724], ["O", 0.8215, 0.1497, 0.901], ["O", 0.1533, 0.3686, 0.6749], ["O", 0.7389, 0.4184, 0.7901], ["O", 0.395, 0.0376, 0.7557], ["Dy", 0.5029, 0.7873, 0.7015], ["O", 0.1466, 0.7202, 0.8928], ["Dy", 0.8902, 0.5324, 0.6451], ["O", 0.3418, 0.6872, 0.9603], ["Hf", 0.3186, 0.4964, 0.6452], ["Dy", 0.2685, 0.4273, 0.8189], ["Hf", 0.9712, 0.3448, 0.7664], ["Dy", 0.3627, 0.004, 0.71], ["O", 0.4343, 0.4315, 0.8497], ["O", 0.6568, 0.8289, 0.6171], ["O", 0.5024, 0.1132, 0.9099], ["O", 0.316, 0.6581, 0.62], ["O", 0.1926, 0.2274, 0.9169], ["Dy", 0.7883, 0.7829, 0.8786], ["O", 0.1701, 0.3451, 0.6202], ["O", 0.4351, 0.7841, 0.9069], ["O", 0.8273, 0.6613, 0.6211], ["Hf", 0.2695, 0.6578, 0.8766], ["O", 0.2746, 0.253, 0.7917], ["Dy", 0.9656, 0.2804, 0.6439], ["Hf", 0.5654, 0.671, 0.7632], ["O", 0.0615, 0.2737, 0.7401], ["O", 0.8441, 0.6969, 0.963], ["O", 0.5173, 0.5235, 0.9618], ["O", 0.7758, 0.2204, 0.7503], ["Hf", 0.925, 0.5872, 0.8788], ["O", 0.2992, 0.2462, 0.7186], ["O", 0.8017, 0.1271, 0.6176], ["Dy", 0.2529, 0.6685, 0.7578], ["Hf", 0.006, 0.842, 0.9368], ["Dy", 0.689, 0.5243, 0.9328], ["O", 0.2877, 0.5036, 0.8955], ["O", 0.6402, 0.6736, 0.9111], ["Hf", 0.7001, 0.2473, 0.8129], ["O", 0.265, 0.9299, 0.82], ["O", 0.7377, 0.5325, 0.8568], ["O", 0.3133, 0.1493, 0.621], ["Dy", 0.6565, 0.6687, 0.642], ["O", 0.5352, 0.2767, 0.8242], ["O", 0.4965, 0.987, 0.619], ["O", 0.3504, 0.164, 0.962], ["O", 0.1646, 0.8331, 0.6189], ["O", 0.1308, 0.2813, 0.8541], ["O", 0.2967, 0.6327, 0.8368], ["O", 0.1749, 0.4622, 0.7808], ["O", 0.2023, 0.9572, 0.9168], ["Dy", 0.706, 0.2174, 0.9331], ["O", 0.6431, 0.8422, 0.7397], ["Dy", 0.5925, 0.0017, 0.7575], ["O", 0.9845, 0.4592, 0.6185], ["O", 0.1481, 0.8124, 0.9624], ["Dy", 0.9271, 0.2679, 0.8594], ["Dy", 0.4103, 0.8516, 0.8202], ["O", 0.5634, 0.0613, 0.8008], ["Dy", 0.6207, 0.5069, 0.8161], ["O", 0.6881, 0.8872, 0.8591], ["Dy", 0.4419, 0.6082, 0.9285], ["Dy", 0.3411, 0.8699, 0.9357], ["Dy", 0.6002, 0.9817, 0.8819], ["Dy", 0.5137, 0.3925, 0.7027], ["O", 0.7335, 0.6707, 0.7799], ["O", 0.4805, 0.5101, 0.6707], ["O", 0.3721, 0.5922, 0.7366], ["Dy", 0.2042, 0.9234, 0.8661], ["O", 0.3857, 0.8804, 0.8639], ["O", 0.2749, 0.7704, 0.7179], ["O", 0.5295, 0.0118, 0.9605], ["O", 0.901, 0.2838, 0.8089], ["O", 0.5261, 0.2093, 0.6867], ["Hf", 0.2919, 0.3321, 0.879], ["Dy", 0.7322, 0.2394, 0.7032], ["Dy", 0.9728, 0.1232, 0.9282], ["O", 0.6958, 0.363, 0.9621], ["O", 0.477, 0.37, 0.9082], ["Dy", 0.0999, 0.189, 0.7009], ["O", 0.4741, 0.5206, 0.618], ["O", 0.4521, 0.7861, 0.7796], ["Dy", 0.5734, 0.3096, 0.8719], ["O", 0.6703, 0.3402, 0.6235], ["O", 0.4599, 0.5418, 0.7953], ["O", 0.9302, 0.9328, 0.9093], ["O", 0.0777, 0.0275, 0.6752], ["O", 0.7595, 0.3999, 0.9031], ["Dy", 0.7808, 0.5346, 0.7529], ["O", 0.9981, 0.9957, 0.6176], ["Dy", 0.4907, 0.1541, 0.6427], ["O", 0.5486, 0.494, 0.7438], ["O", 0.8636, 0.1887, 0.9603], ["O", 0.7291, 0.4418, 0.7125], ["Dy", 0.2958, 0.3712, 0.7548]]}, "definitions": "The barrier for holes is the channel's valence edge less the insulator's, and that for electrons is the insulator's conduction edge less the channel's. By our own rule, the glass's valence edge passes over one filled level for every 20 anions, which in oxides usually puts it 0.2 to 0.7 eV under the highest, and with nitrogen can put it further. Its conduction edge passes over up to as many empty levels that are spread over fewer than ten atoms.", "run_times": ["r²SCAN and HSE06 on the channel's crystal in our DFT code (4 atoms): 11 s on 16 vCPUs (Intel Xeon).", "melt, quench and vibrations of the glass with PET-MAD, 6 runs (98 atoms): 1,525 to 2,389 s each on 4 vCPUs (AMD EPYC).", "r²SCAN relaxation of the glass in our DFT code, 6 runs (98 atoms): 122 to 829 s each on 16 vCPUs (AMD EPYC).", "levels of the glass in our DFT code, once with HSE06 and twice with dielectric-dependent PBE0, 6 runs (98 atoms): 315 to 816 s each on 16 vCPUs (AMD EPYC, Intel Xeon).", "melt and quench of the insulator on the channel with PET-MAD, 10 runs (283 atoms): 979 to 1,652 s each on 16 vCPUs (AMD EPYC, Intel Xeon).", "r²SCAN relaxation of the stack in our DFT code, 10 runs (373 atoms): 483 to 778 s each on 16 vCPUs (Intel Xeon)."]}